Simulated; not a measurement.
{"formula": "GdGa6", "space_group": "P4/nbm", "property": "phonon spectrum", "method": {"name": "harmonic phonons by finite displacements in r²SCAN", "program": "Our DFT code for the forces and phonopy 4.13 for the interpolation, with our own scripts for the force constants and sums", "known_error": "In our tests of r²SCAN, 11 of 136 crystals with a measured structure had an imaginary mode, and in 7 crystals whose lowest mode was at 20i to 73i cm⁻¹, VASP's lay within 9 cm⁻¹ of it."}, "notes": ["The force constants are from frozen waves at 6 distinct wavevectors, on a superlattice that is at least 11 Å across. The softest waves were calculated again with more k-points.", "The electrons are smeared by 0.15 eV, which weakens any anomaly that comes from the Fermi surface.", "The zone's boundary is listed only where a wave doubles the cell.", "The k-points can move a metal's low modes far: in our tests a denser mesh raised one by half in one metal, and made a large imaginary one real in another.", "The dispersion's lines are in the reciprocal axes of the conventional cell, and run from Γ up to the wave that doubles the primitive cell. A point with * is interpolated, which is least sure for the lowest branches, and can make a real mode imaginary.", "A negative frequency is an imaginary one.", "The remaining notes are on the crystal's structure and ground state.", "r²SCAN can choose the wrong magnetic order in a metal."], "caution": "Some of these results are doubtful; see the notes after them.", "structure": {"origin_choice": 2, "cell": {"a": 5.948, "c": 7.541}, "sites": [["Gd", "2c", 0.75, 0.25, 0], ["Ga", "4g", 0.25, 0.25, 0.1612], ["Ga", "8m", 0.0591, 0.9409, 0.3488]], "relaxed_in": "r²SCAN", "starting_structure": "a calculated one from the Materials Project"}, "values": {"has_imaginary_modes": true, "most_imaginary_frequency_cm-1": -28, "most_imaginary_at": "Γ", "highest_frequency_cm-1": 264, "optical_frequencies_at_gamma_cm-1": [-28, -25, -25, 44, 44, 51, 63, 66, 66, 81, 90, 96, 96, 100, 100, 101, 108, 108, 120, 125, 125, 127, 141, 157, 157, 174, 174, 180, 192, 197, 197, 198, 198, 224, 234, 240, 240, 262, 264], "frequencies_at_zone_boundary_cm-1": {"Z": [-17, -17, 19, 30, 30, 33, 50, 50, 59, 64, 64, 73, 78, 94, 96, 96, 98, 98, 100, 104, 104, 116, 126, 127, 139, 139, 146, 158, 158, 179, 179, 197, 197, 198, 198, 200, 233, 239, 239, 248, 253, 258], "R": [12, 12, 37, 37, 50, 50, 65, 65, 70, 70, 79, 79, 84, 84, 93, 93, 96, 96, 104, 104, 110, 110, 128, 128, 128, 128, 146, 146, 183, 183, 190, 190, 191, 191, 200, 200, 235, 235, 244, 244, 255, 255], "X": [12, 12, 34, 34, 46, 46, 62, 62, 74, 74, 76, 76, 86, 86, 89, 89, 103, 103, 109, 109, 110, 110, 113, 113, 125, 125, 174, 174, 177, 177, 185, 185, 188, 188, 198, 198, 237, 237, 239, 239, 260, 260], "A": [32, 32, 49, 49, 58, 58, 67, 67, 67, 67, 78, 78, 78, 78, 82, 82, 96, 96, 99, 99, 111, 111, 128, 128, 148, 148, 164, 164, 183, 183, 187, 187, 194, 194, 195, 195, 240, 240, 242, 242, 256, 256], "M": [37, 37, 57, 57, 63, 63, 67, 67, 70, 70, 78, 78, 82, 82, 84, 84, 101, 101, 101, 101, 106, 106, 127, 127, 142, 142, 155, 155, 179, 179, 193, 193, 194, 194, 198, 198, 235, 235, 243, 243, 258, 258]}, "dispersion_cm-1": {"(ζ, 0, 0)": {"ζ = 0": [-28, -25, -25, 0, 0, 0, 44, 44, 51, 63, 66, 66, 81, 90, 96, 96, 100, 100, 101, 108, 108, 120, 125, 125, 127, 141, 157, 157, 174, 174, 180, 192, 197, 197, 198, 198, 224, 234, 240, 240, 262, 264], "ζ = 1/4*": [-20, -5, 21, 23, 35, 42, 43, 55, 65, 67, 72, 72, 80, 86, 92, 93, 98, 101, 105, 107, 109, 117, 118, 124, 125, 133, 164, 169, 173, 177, 178, 190, 194, 195, 195, 198, 231, 235, 239, 241, 261, 262], "ζ = 1/2": [12, 12, 34, 34, 46, 46, 62, 62, 74, 74, 76, 76, 86, 86, 89, 89, 103, 103, 109, 109, 110, 110, 113, 113, 125, 125, 174, 174, 177, 177, 185, 185, 188, 188, 198, 198, 237, 237, 239, 239, 260, 260]}, "(ζ, ζ, 0)": {"ζ = 0": [-28, -25, -25, 0, 0, 0, 44, 44, 51, 63, 66, 66, 81, 90, 96, 96, 100, 100, 101, 108, 108, 120, 125, 125, 127, 141, 157, 157, 174, 174, 180, 192, 197, 197, 198, 198, 224, 234, 240, 240, 262, 264], "ζ = 1/4*": [10, 32, 33, 34, 44, 49, 52, 62, 66, 68, 79, 79, 79, 88, 90, 93, 94, 101, 104, 107, 109, 111, 115, 125, 125, 140, 157, 176, 177, 180, 180, 181, 195, 196, 197, 197, 232, 237, 239, 241, 260, 261], "ζ = 1/2": [37, 37, 57, 57, 63, 63, 67, 67, 70, 70, 78, 78, 82, 82, 84, 84, 101, 101, 101, 101, 106, 106, 127, 127, 142, 142, 155, 155, 179, 179, 193, 193, 194, 194, 198, 198, 235, 235, 243, 243, 258, 258]}, "(0, 0, ζ)": {"ζ = 0": [-28, -25, -25, 0, 0, 0, 44, 44, 51, 63, 66, 66, 81, 90, 96, 96, 100, 100, 101, 108, 108, 120, 125, 125, 127, 141, 157, 157, 174, 174, 180, 192, 197, 197, 198, 198, 224, 234, 240, 240, 262, 264], "ζ = 1/4*": [-22, -22, -18, 27, 27, 42, 43, 43, 59, 61, 66, 66, 77, 84, 96, 96, 99, 99, 100, 106, 106, 119, 126, 127, 133, 144, 157, 157, 162, 177, 177, 196, 197, 197, 198, 198, 234, 235, 240, 240, 260, 261], "ζ = 1/2": [-17, -17, 19, 30, 30, 33, 50, 50, 59, 64, 64, 73, 78, 94, 96, 96, 98, 98, 100, 104, 104, 116, 126, 127, 139, 139, 146, 158, 158, 179, 179, 197, 197, 198, 198, 200, 233, 239, 239, 248, 253, 258]}}, "density_of_states": {"bin_width_cm-1": 20, "percent_of_modes": [2, 5, 8, 13, 13, 11, 7, 4, 6, 16, 0, 6, 8, 1], "percent_imaginary": 1.2}, "mean_frequency_cm-1": null, "zero_point_energy_meV_per_atom": null, "vibrational_entropy_J_per_K_mol_atoms": null, "isochoric_heat_capacity_J_per_K_mol_atoms": null}, "ground_state": {"method": "r²SCAN", "program": "our DFT code", "energy_above_hull_meV_per_atom": 0, "magnetic_order": "antiferromagnetic"}, "notes_on_the_results": {"notes": ["There are imaginary modes at 2 of the 6 wavevectors that were calculated. The lowest calculated mode is 28i cm⁻¹ at Γ. It has 98% of its kinetic energy on Ga, and moves the atoms mostly perpendicular to c. Ga moves furthest. So in r²SCAN the crystal would distort at 0 K, but that functional can invent such a mode in a magnetic metal. In our test it gave a stable ferromagnet (hcp Co) a mode of about 250i cm⁻¹ in two codes, where PBEsol has a real one at 266 cm⁻¹.", "The sums over the modes don't count as values, since they need every mode to be real. With every imaginary mode, which is 1.2% of all, taken as a real one of the same size, the sums over the zone give a mean frequency of 129 cm⁻¹, a zero-point energy of 23.9 meV per atom, and at 298 K an entropy of 42.2 and a heat capacity of 24.0 J/(K·mol of atoms). The lowest gap in the spectrum runs from 200 to 224 cm⁻¹.", "The forces are those of its calculated antiferromagnetic order at 0 K."]}, "run_times": {"this_property": ["Our DFT code, r²SCAN single point, 58 runs (spin-polarised): from 48 s (14 atoms, 432 k-points) to 19 min (28 atoms, 432 k-points) on 16 vCPUs, summing to 7.5 h.", "phonopy, phonon spectrum and thermal properties from given force constants (14 atoms): 3 s on 4 vCPUs (Intel Xeon).", "phonopy, phonon density of states from given force constants (14 atoms): 3 s on 4 vCPUs (Intel Xeon).", "phonopy, phonon dispersion from given force constants (14 atoms): 3 s on 4 vCPUs (Intel Xeon).", "Together these used 120 vCPU-hours."]}}